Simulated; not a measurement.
{"fragment": "Cl", "formula": "Cl", "covered_by": "CO*, 9 in the cell, or 7.8 a nm²", "face": "NiSi₂(111)", "about": "Part of a network of reactions for the thermal atomic layer deposition of NiSi2 on itself. The slab was cut from the crystal at rev-vdW-DF2's lattice (a = 5.437 Å), and is 10.9 Å thick, with its lowest 50% of atoms held and Si outermost. In rev-vdW-DF2 it had the lowest surface energy of 18 endings of 9 low-index faces that aren't polar, each in its smallest cell, at chemical potentials midway between those of the film's equilibria with its two neighbouring solids. In rev-vdW-DF2's tests of this slab with Cl, CO and an adatom, a finer k-mesh than the energies' moved an energy of adsorption by up to 0.02 eV (2.5%), a wider cell (where the site was the same) by 0.009 eV (1.1%), and more held layers by 0.01 eV (1.2%), where the percentages are of those energies' mean size.", "method": "Plane-wave PAW DFT in our DFT code. rev-vdW-DF2 made the structures and vibrations, from starts that learned potentials proposed, and r²SCAN+rVV10, optB88-vdW and RPBE are single points on those structures. optB88-vdW is close kin to rev-vdW-DF2, so their agreement shows little. RPBE has no dispersion, so it binds large fragments too weakly, to the slab and to each other. A star marks what is adsorbed. Energies are electronic, with no zero-point energy unless they say so. PET-MAD ran with D3 dispersion. The slab is Ni36Si72, with its lowest 54 atoms held, in a cell of 1.15 nm² by 27.5 Å, with a dipole correction. Its k-mesh is 2×2 shifted for structures and 3×3 shifted for energies, which are extrapolated from a Gaussian smearing of 0.2 eV. Each energy had a search for lower electronic states. rev-vdW-DF2's also tested for a magnet, and the other methods have spin only where it found one. In a bond or a structure the slab's atoms are marked (s) and the layer's (l), and z is from the slab's highest atom under the layer alone. Atoms count as bonded within 1.22 times the sum of their covalent radii plus 0.1 Å, and hollows of different stacking aren't told apart. Wavenumbers are with the slab held still, so by the reduced mass the stretch of a bond to one of its atoms is too low, by up to about half where that atom is much the lighter. The layer is held still too, so the stretch of a heavy atom's bond to one of its light atoms can be several times too low. The layer's copies are spectators, and whatever the equation names is added to them. Every structure has that same count, which stay whole on the slab but are arranged anew, and its energy is taken against the layer alone, as its own search arranged it, which needn't be the lowest way. What is added can squeeze the spectators into the rest of a small cell, which can cost more than on a wide face at this coverage. Only a metal atom that is added, bare or in a complex, may bond to spectators, and not if one of its ligands is their like. Any other bond to one counts as another species, and so as another step. Whether such a layer would form, or last at a process's temperature, isn't tested here.", "the_layer_alone_in_rev-vdW-DF2": {"copies_by_their_bonds": {"C to 1 Si": 5, "C to 1 Ni and 1 Si": 4}}, "known_errors": ["Against 9 binding energies of H, O and small molecules on Ru, Rh and Ir, derived from measurements, the mean absolute error was 0.33 eV (29% of the mean size) in rev-vdW-DF2, 0.49 (43%) in r²SCAN+rVV10, 0.33 (29%) in optB88-vdW and 0.29 (25%) in RPBE. In rev-vdW-DF2, all of them were too strong. RPBE's error is mostly that of NH₃ and two alkanes, which it binds too weakly or not at all. In rev-vdW-DF2, 7 differences between them of over 0.2 eV (0.61 on average) were 25% off, and 100% had the right sign. So rev-vdW-DF2 missed our pass mark (0.2 eV and 25%, with differences under 50% off and 85% right in sign). Trends between faces are barely tested. No measured case had a halogen, a precursor or a large ligand, or was on Mo or a compound.", "That check is of clean faces. Among spectators only two values were checked, water's binding among O on Ru and CO's barrier to burning among O on Rh (with 0.44 of a layer, against the measured 0.5), and the mean absolute error was 0.18 eV (20% of the mean size) in rev-vdW-DF2, 0.33 (37%) in r²SCAN+rVV10, 0.18 (21%) in optB88-vdW and 0.27 (30%) in RPBE. These are too few for a pass.", "A lower arrangement may exist. A fragment that is no step's reactant has seldom had such a start.", "Of 161 random states and tops on covered faces, a search twice as long from another seed found one lower by over 0.1 eV for 29 (18%), by 1.12 eV at most, and only a higher one for 25. It found one for 1 of the 2 that had none.", "In 14 random cases with no spin in the narrower cells, VASP's r²SCAN+rVV10 gave the saddles' heights over their two ends within 0.008 eV of this program's on average (1.0% of their mean size), and 0.04 eV at worst."], "search": "The learned potential PET-MAD relaxed 121 starts, and then 64 changes to the lowest. Some were set aside, as two spectators came within bonding distance (30 starts); it bonded to a spectator (3 starts); a spectator rose out of contact with the slab (2 starts). Another learned potential relaxed the lowest again. DFT relaxed 3 of the proposed structures.", "reaction": "Cl(g) → Cl*", "its_energy_eV": {"covered": {"rev-vdW-DF2": -3.47, "r²SCAN+rVV10": -3.59, "optB88-vdW": -3.47, "RPBE": -2.96, "range": "0.63 eV, 19% of their mean size (0.12 eV without RPBE)", "signs": "agree"}, "clean": {"rev-vdW-DF2": -3.57, "r²SCAN+rVV10": -3.67, "optB88-vdW": -3.57, "RPBE": -3.21}}, "rise_from_the_clean_face_eV": {"rev-vdW-DF2": 0.11, "r²SCAN+rVV10": 0.08, "optB88-vdW": 0.09, "RPBE": 0.25, "range": "0.17 eV, 128% of their mean size (0.03 eV without RPBE)", "signs": "agree"}, "in_rev-vdW-DF2": {"bonded": "Cl to 1 Si", "bonded_on_the_clean_face": "Cl to 1 Si", "bonds_to_the_slab_Å": {"Cl1–Si(s)": [2.12]}, "bader_charge_e": -0.72, "work_function_eV": {"the_layer_alone": 5.4, "with_it": 5.43}, "to_the_nearest_spectators_Å": ["Cl1–C(l) 3.22", "Cl1–C(l) 3.45", "Cl1–C(l) 3.45"], "structure_Å": "Cl1 0.00 0.00 1.85; Si(s) -0.10 -0.08 -0.27; C(l) -2.76 -1.60 1.42; C(l) 3.43 -0.03 1.48; C(l) 1.71 2.98 1.49"}, "doubts": ["Some of these results are doubtful; see the notes after them."], "notes_on_the_results": {"doubts": ["In rev-vdW-DF2 1 of 3 starts of Cl* didn't stay as they were. The lowest of those bonded to a spectator, or changed or pushed off one, 0.48 eV below the given state, which may be short-lived.", "The layer itself may not last. In rev-vdW-DF2 a structure of it in which two copies came within bonding distance lay 0.56 eV lower, and was set aside."]}, "run_times": ["a search for a fragment's layers with the learned potential PET-MAD (144 atoms): 4,482 s on 16 vCPUs (AMD EPYC).", "anneals by molecular dynamics, and relaxations with a learned potential, and not DFT (126 atoms): 130 s on one shared H100.", "relaxations with a learned potential, and not DFT, 2 runs (126 to 127 atoms): 2 s each on one shared H100.", "rev-vdW-DF2 relaxation of a slab in our DFT code, 8 runs (126 to 127 atoms): 91 to 790 s each on 16 vCPUs (AMD EPYC, Intel Xeon).", "rev-vdW-DF2 single point on a slab in our DFT code, with a search for lower electronic states, 5 runs (126 to 127 atoms): 56 to 514 s each on 16 vCPUs (AMD EPYC, Intel Xeon).", "a search for a fragment's poses with the learned potential PET-MAD (109 atoms): 105 s on 16 vCPUs (AMD EPYC).", "a search for a fragment's poses among spectators with the learned potential PET-MAD (127 atoms): 1,018 s on 16 vCPUs (Intel Xeon).", "r²SCAN+rVV10 single point on a slab in our DFT code, with a search for lower electronic states, 3 runs (126 to 127 atoms): 181 to 398 s each on 16 vCPUs (AMD EPYC, Intel Xeon).", "optB88-vdW single point on a slab in our DFT code, with a search for lower electronic states, 3 runs (126 to 127 atoms): 91 to 97 s each on 16 vCPUs (AMD EPYC, Intel Xeon).", "RPBE single point on a slab in our DFT code, with a search for lower electronic states, 3 runs (126 to 127 atoms): 43 to 144 s each on 16 vCPUs (AMD EPYC, Intel Xeon).", "rev-vdW-DF2 force constants of an adsorbate by finite differences in our DFT code (127 atoms): 464 s on 16 vCPUs (Intel Xeon)."]}